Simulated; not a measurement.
{"formula": "RbNi(CN)2Br", "space_group": "I4/mmm", "property": "electric field gradients and quadrupole couplings", "method": {"name": "r²SCAN", "program": "our DFT code", "known_error": "In our tests on 74 crystals, none a known magnet or with a U, 83 quadrupole couplings lay typically 10% from the measured ones, but small ones can be far off, and in four salts with nearly degenerate d orbitals Fe's Mössbauer splittings were mostly 1.6 to 3 times too large."}, "notes": ["The gradients are for atoms at rest. Vzz is the tensor's principal value of largest size. A coupling is the size of eQVzz/h, for the isotope's tabulated quadrupole moment Q (Stone, IAEA, INDC(NDS)-0833, 2021). A site's number counts its element's sites in the structure's order.", "The gradients are those of the magnetic state, whose order, uneven filling of the orbitals or slight distortion can give a site a gradient or an asymmetry that the structure's symmetry forbids. Where it makes a site's atoms differ, the largest is given. An NQR line leaves out the hyperfine field of that order, which would split it.", "The remaining notes are on the crystal's structure and ground state.", "r²SCAN can choose the wrong magnetic order, or give one to a crystal that really has none."], "caution": "Some of these results are doubtful; see the notes after them.", "values": {"sites": {"Rb": {"Vzz_1e21_V_per_m2": 3.86, "asymmetry": 0.0, "isotope": "87Rb", "quadrupole_coupling_size_MHz": 12.5, "highest_NQR_line_MHz": 6.24}, "Ni1": {"Vzz_1e21_V_per_m2": -8.36, "asymmetry": 0.0, "isotope": "61Ni", "quadrupole_coupling_size_MHz": 32.7, "highest_NQR_line_MHz": 16.4}, "Ni2": {"Vzz_1e21_V_per_m2": 7.11, "asymmetry": 0.0, "isotope": "61Ni", "quadrupole_coupling_size_MHz": 27.9, "highest_NQR_line_MHz": 13.9}, "C": {"Vzz_1e21_V_per_m2": -5.47, "asymmetry": 0.08}, "N": {"Vzz_1e21_V_per_m2": -5.64, "asymmetry": 0.18, "isotope": "14N", "quadrupole_coupling_size_MHz": 2.79, "highest_NQR_line_MHz": 2.22}, "Br": {"Vzz_1e21_V_per_m2": 16.4, "asymmetry": 0.0, "Vzz_axis": "along c (towards a neighbouring Ni)", "isotope": "79Br", "quadrupole_coupling_size_MHz": 123, "highest_NQR_line_MHz": 61.3}}}, "structure": {"cell": {"a": 7.068, "c": 11.517}, "sites": [["Rb", "4d", 0, 0.5, 0.25], ["Ni", "2a", 0, 0, 0], ["Ni", "2b", 0, 0, 0.5], ["C", "8h", 0.183, 0.183, 0], ["N", "8h", 0.2992, 0.2992, 0], ["Br", "4e", 0, 0, 0.2714]], "relaxed_in": "r²SCAN", "starting_structure": "a calculated one from the Materials Project"}, "ground_state": {"method": "r²SCAN", "program": "our DFT code", "energy_above_hull_meV_per_atom": 178, "magnetic_order": "antiferromagnetic"}, "notes_on_the_results": {"notes": ["By Löwdin's projections, Br's p orbital along the axis of Vzz holds 1.79 electrons, and the two across it 1.94 each on average. These counts move charge from anions to cations, so they compare only between sites with like neighbours, and to about 0.03 electron. In our tests an imbalance of under 0.2 electron followed the gradient poorly.", "The gradient at Ni1 and Ni2 is less sure than the known error says. In our repeats of gradients over 0.3 × 10²¹ V/m² that passed our other checks, our DFT code's and VASP's sizes differed by over a quarter at 17 of 48 sites of Ni and 12 of 44 of Ir, against 4% of all others.", "The remaining notes are on the crystal's structure and ground state.", "Without a U, the gap in r²SCAN of a compound with moments on an open d shell can be several times too narrow."]}, "run_times": {"this_property": ["Our DFT code, r²SCAN single point with electric field gradients (28 atoms, 64 k-points, spin-polarised): 29 s on 16 vCPUs (AMD EPYC).", "Our DFT code, r²SCAN single point (28 atoms, 64 k-points, spin-polarised): 34 s on 16 vCPUs (AMD EPYC).", "Together these used 17 vCPU-minutes."]}}